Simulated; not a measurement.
{"formula": "Mg3Zn2In", "space_group": "P4/mmm", "property": "plasma frequency and Fermi velocity", "method": {"name": "r²SCAN", "program": "The DFT code and BoltzTraP2 26.3.1", "known_error": "In our tests on 28 metals, its plasma frequencies missed the measured ones by 13% in the median and were mostly too high, most of all in the magnets Fe and FeSn, at 1.7 and 2.6 times the measured."}, "notes": ["BoltzTraP2 interpolated the bands from 1080 irreducible k-points. The sums over the Fermi surface are at 300 K, without spin–orbit coupling. The plasma frequency is Drude's, unscreened. All electrons are taken to have one mean free path λ, which isn't calculated. Correlations that make electrons heavier are left out."], "structure": {"cell": {"a": 3.231, "c": 11.045}, "sites": [["Mg", "1a", 0, 0, 0], ["Mg", "2g", 0, 0, 0.3016], ["Zn", "2h", 0.5, 0.5, 0.1491], ["In", "1d", 0.5, 0.5, 0.5]], "relaxed_in": "r²SCAN", "starting_structure": "a calculated one from the Alexandria database"}, "values": {"plasma_frequency_eV": 8.63, "rms_fermi_velocity_1e5_m_per_s": 13.2, "resistivity_times_mean_free_path_1e-16_ohm_m2": 9.24, "lowest_plasma_frequency_eV": 8.58, "highest_plasma_frequency_eV": 8.72, "resistivity_times_mean_free_path_along_best_axis_1e-16_ohm_m2": 8.89, "resistivity_times_mean_free_path_along_worst_axis_1e-16_ohm_m2": 9.43}, "ground_state": {"method": "r²SCAN", "program": "dft", "energy_above_hull_meV_per_atom": 64, "magnetic_order": "none"}, "notes_on_the_results": {"notes": ["The plasma frequency is 8.58 eV in the ab plane and 8.72 along c, with a root mean square of 8.63. On their own k-mesh, these sums have 0.32 states per eV and atom at the Fermi level.", "The resistivity times λ is 9.43 × 10⁻¹⁶ Ω m² in the ab plane and 8.89 along c, with a harmonic mean of 9.24."]}, "run_times": {"this_property": ["r²SCAN single point with band energies, 2 runs (6 atoms, 392 k-points): 10 s (bands at 72 k-points) and 15 s (bands at 180 k-points) on 4 vCPUs (AMD EPYC).", "r²SCAN single point with band energies, 5 runs (6 atoms, 392 k-points): from 7 s (bands at 424 k-points) to 12 s (bands at 1,080 k-points) on 16 vCPUs (AMD EPYC), summing to 48 s.", "BoltzTraP2, band interpolation and Boltzmann transport, 4 runs (6 atoms, 5 bands): from 11 s (72 irreducible k-points) to 22 s (1,080 irreducible k-points) on 4 vCPUs (AMD EPYC), summing to 60 s.", "Together these used 18 vCPU-minutes."]}}